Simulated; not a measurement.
{"formula": "Sr5ZnGa2", "space_group": "I4/mcm", "property": "orbital make-up of the electronic states", "method": {"name": "r²SCAN, with Löwdin's projections of the states", "program": "our DFT code", "known_error": "In our tests on 61 crystals, our DFT code and VASP agreed within 0.05 eV on a centre and 1 point on a share nine times in ten, but another choice of orbitals often changes a share by 10 to 60% of itself, and typically moves a centre by 0.1 eV, or by 0.3 for an early metal's d and 0.7 for a metal's p."}, "notes": ["Our DFT code projects the states on free atoms' orbitals, made orthogonal by Löwdin's method, and our own script averages over energy, so counts and shares are approximate.", "The remaining notes are on the crystal's structure and ground state.", "r²SCAN can give a metal moments that are too large, or that the real one lacks, and can choose the wrong order."], "structure": {"cell": {"a": 8.345, "c": 16.468}, "sites": [["Sr", "4c", 0, 0, 0], ["Sr", "16l", 0.1763, 0.6763, 0.1432], ["Zn", "4a", 0, 0, 0.25], ["Ga", "8h", 0.3952, 0.8952, 0]], "relaxed_in": "r²SCAN", "starting_structure": "a calculated one from the Alexandria database"}, "values": {"filled_shells": null, "shares_at_the_fermi_level_percent": null}, "ground_state": {"method": "r²SCAN", "program": "our DFT code", "energy_above_hull_meV_per_atom": 17, "magnetic_order": "ferromagnetic"}, "notes_on_the_results": {"notes": ["A run for this analysis departs from the ground state's: a moment differs by 0.44 μB. So one of the two isn't converged, or they are in different states. For that reason its figures, which follow, don't count as the crystal's values. Filled states per atom, of the shells that this analysis covers, with their centre, and in brackets their mean energies around the 10% and the 90% mark: Zn 3d, 10.0 electrons at −7.07 eV (−7.11 to −7.03); Ga 4s, 1.5 electrons at −5.72 eV (−7.13 to −2.79); Ga 4p, 3.1 electrons at −1.14 eV (−3.56 to −0.20). Energies are from the Fermi level, and states are counted down to −17 eV. A shell may have gaps between its marks, and a little weight in a distant band can pull either one far out.", "A run for this analysis departs from the ground state's: a moment differs by 0.44 μB. So one of the two isn't converged, or they are in different states. For that reason its figures, which follow, don't count as the crystal's values. States at the Fermi level, per eV and per atom of each element: Sr 4d 0.472, Zn 3d 0.002, Ga 4s 0.006 and Ga 4p 0.489. So the states there are 56% Sr 4d, 23% Ga 4p and 20% in other orbitals. The d shell of Sr is wide enough to take in part of its neighbours' states, so its share can be too high. All the states, of both spins, per eV and atom: 0.523 at the Fermi level. Below it they average 1.005 over 0.3 eV and 0.682 over 1.5 eV, and above it 0.861 and 0.748. Averaged over about 0.1 eV, the curve that gives those means has 0.863 at its own Fermi level, so the figures at the Fermi level depend much on how the states are smeared and sampled. Within 1.5 eV of the Fermi level, and averaged over about 0.1 eV, that density is highest (1.32) at the upper end of that range. It is lowest (0.24) at −1.40 eV."]}, "run_times": {"this_property": ["Our DFT code, r²SCAN single point with density of states, 8 runs (16 atoms, 9×9×9 k-mesh for the density of states, spin-polarised): from 2.1 min (5×5×5 k-mesh) to 3.9 min (7×7×7 k-mesh) on 16 vCPUs (AMD EPYC), summing to 25 min.", "Of these, the runs added for the analysis of the shells (methods run: r²SCAN) used 3.5 vCPU-hours.", "Of these, the runs added for the analysis of the Fermi level (methods run: r²SCAN) used 3.2 vCPU-hours.", "A calculation may also rest on runs that weren't added for it."]}}